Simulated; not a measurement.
{"formula": "PbSbO2Cl", "space_group": "Cmcm", "property": "large polarons", "method": {"name": "r²SCAN, by Fröhlich's model and Feynman's solution of it, from the band masses, the Born charges and the vibrations at Γ", "program": "dft", "known_error": "In our tests on six simple semiconductors and halides, the electrons' coupling lay within 20% of the value that follows from measurements in five (listed by Devreese, arXiv:cond-mat/0004497) and was half of it in CuCl (whose measured phonon we took from memory), and holes, edges of d or f bands and compounds of Pb, Bi or Po weren't tested."}, "notes": ["Spin–orbit coupling is left out. Where an edge is made of the levels of Pb or Sb, other than s levels, it can change that carrier's mass severalfold, and the other values change with the mass.", "Masses are in electron masses, at the polar phonons' energy from each band edge, and α is the Fröhlich coupling. The model leaves out short-range forces, which can trap a carrier whatever its α.", "The remaining notes are on the crystal's structure and ground state.", "The gap in r²SCAN is typically 20 to 30% too narrow, by our tests.", "With spin–orbit coupling a gap in r²SCAN is usually too narrow, so it needn't be nearer the real one than the gap without."], "structure": {"cell": {"a": 5.632, "b": 12.356, "c": 5.457}, "sites": [["Pb", "4c", 0, 0.1178, 0.25], ["Sb", "4c", 0, 0.4215, 0.25], ["O", "8e", 0.2741, 0, 0], ["Cl", "4c", 0, 0.7569, 0.25]], "relaxed_in": "r²SCAN", "starting_structure": "a measured one from the Crystallography Open Database"}, "values": {"electron_frohlich_coupling": 1.82, "electron_polaron_binding_meV": 69, "electron_polaron_mass_m_e": 0.48, "hole_frohlich_coupling": 4.89, "hole_polaron_binding_meV": 203, "hole_polaron_mass_m_e": null, "mean_longitudinal_polar_phonon_meV": 37}, "ground_state": {"method": "r²SCAN", "program": "dft", "energy_above_hull_meV_per_atom": 0, "magnetic_order": "none"}, "notes_on_the_results": {"notes": ["ε∞ is 5.18 and ε₀ is 27.1, and 1/ε∞ − 1/ε₀, as a mean over directions, is 0.156. The longitudinal polar modes that screen most lie between 19 and 61 meV. One mean stands for them only roughly.", "Electrons, at Γ: the conductivity mass is 0.34, and α uses ⟨√m⟩² = 0.34. Summed over the polar modes, α is 1.82, and with a mean phonon of 37 meV the length √(ħ/2mω) is 17.4 Å. The polaron is bound by 69.0 meV, and its mass is 0.48.", "Holes, at Γ: the conductivity mass is 1.6, and α uses ⟨√m⟩² = 2.6. Summed over the polar modes, α is 4.89, and with a mean phonon of 39 meV the length √(ħ/2mω) is 6.2 Å. The polaron is bound by 203 meV, and its mass is 11. With the band's anisotropy, the coupling adds to the polaron's mass, to first order, as α = 7.38 would in a round band. By direction and band, the masses run from about 0.59 to 8.1 or more, so one mass stands for them only roughly. The polaron's mass counts as no value, since at so strong a coupling it rises steeply with any error in α, and the carrier may trap itself.", "Each band within 0.12 eV of an edge is calculated out to 0.4 Å⁻¹ from it, and interpolated smoothly between the calculated directions. The conductivity mass is from the carriers' mean squared speed in those bands, by Boltzmann's weights. Their kT is set to two fifths of the phonons' energy, so that a parabolic band's current would be carried at that energy.", "For the coupling and the range of masses, a band is taken as a parabola in each direction, which understates α and the polaron's mass where it flattens further out. Where it doesn't reach the phonons' energy, the parabola is fitted where it comes nearest to that, and is rough. In the coupling, a split-off band counts by its Boltzmann factor at 300 K, or is left out if it's over 0.04 eV away and flat in some direction. A polaron's mass is the conductivity mass times the factor that Feynman's whole solution gives for the ellipsoid that best fits its band."]}, "run_times": {"this_property": ["r²SCAN DFPT Γ-point phonons, permittivity and Born charges with their ground state (10 atoms, 96 k-points, further k-points of its own for the field's response): 23 s on 16 vCPUs (AMD EPYC).", "r²SCAN single point with band energies (10 atoms, 48 k-points, bands at 56 k-points): 10 s on 4 vCPUs (AMD EPYC).", "Together these used 6.8 vCPU-minutes."]}}